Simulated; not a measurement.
{"formula": "Ce2Hf2O7", "space_group": "Fd-3m", "property": "effective masses", "method": {"name": "r²SCAN+U without spin–orbit coupling or phonons, as the bare bands' conductivity masses, averaged over each edge's carriers at 300 K", "program": "The DFT code and BoltzTraP2 26.3.1"}, "notes": ["The distance to the next band is the least at one k-point, among the states within 0.1 eV of the edge.", "The masses are averaged over magnetic domains.", "A density-of-states mass is that of one band with both spins which would hold as many carriers.", "The moments are held in their order, which a real crystal may have lost at 300 K. Another order, even of nearly the same energy, can halve or double a heavy mass.", "Values are capped at 50 mₑ. A heavier mass is only rough, and the interpolation's noise can make it far too light.", "These masses can depend strongly on the U, and with the same U two codes differed by a quarter in one of our tests. Real carriers in such a crystal may hop as small polarons, which are left out.", "The remaining notes are on the crystal's structure and ground state.", "In our tests on UO₂, CeO₂ and CeF₃, the gap in r²SCAN+U was about 1 to 3 eV too narrow (against the measured gaps in Chen and Kaltsoyannis, J. Phys. Chem. C 126, 11426, 2022; Lukens et al., Chemical Science, 2023; and Itoh et al., Journal of Luminescence, 2009).", "r²SCAN+U can choose the wrong magnetic order, or give one to a crystal that really has none."], "caution": "Some of these results are doubtful; see the notes after them.", "structure": {"origin_choice": 2, "cell": {"a": 10.717}, "sites": [["Ce", "16c", 0, 0, 0], ["Hf", "16d", 0.5, 0.5, 0.5], ["O", "8a", 0.125, 0.125, 0.125], ["O", "48f", 0.4188, 0.125, 0.125]], "relaxed_in": "r²SCAN+U (U = 1 eV on Ce)", "starting_structure": "a calculated one from the Alexandria database"}, "values": {"electron_mass_mₑ": 9.6, "electron_density_of_states_mass_mₑ": 11, "effective_density_of_conduction_states_at_300_K_per_cm3": 9.7e+20, "conduction_bottom_at": "L", "distance_to_the_next_conduction_band_of_its_spin_eV": 0.0, "distance_to_the_conduction_bottom_of_the_other_spin_eV": 0.5, "hole_mass_mₑ": "over 50", "hole_density_of_states_mass_mₑ": 17, "effective_density_of_valence_states_at_300_K_per_cm3": 1.7e+21, "valence_top_at": "Γ", "distance_to_the_next_valence_band_of_its_spin_eV": 0.0, "distance_to_the_valence_top_of_the_other_spin_eV": 2.5}, "ground_state": {"method": "r²SCAN+U", "program": "dft", "energy_above_hull_meV_per_atom": 0, "magnetic_order": "ferromagnetic", "kind_of_order_is_decided_in_this_method": false}, "notes_on_the_results": {"notes": ["Holes, whose edge lies at Γ: 79 mₑ in all directions. Their density-of-states mass, that of one band with both spins which would hold as many carriers as all their valleys do, is 16.8 mₑ. At the edge's own wavevector, the next band of its spin lies 0.05 eV lower. Among the states within 0.1 eV of the edge, that vertical distance falls to zero. The other spin's edge lies about 2.50 eV lower.", "HSE06 puts the conduction bottom at Γ, so the electrons' masses may differ from these.", "The gap of these bands, 1.80 eV, is well under HSE06's, 3.80, so their edges may be other states than the real ones, or have other shapes.", "The conduction band may be cerium's 4f, which r²SCAN misplaces.", "The remaining notes are on the crystal's structure and ground state.", "The magnetic order is undecided, since the lowest states are too close to rank with confidence.", "The gap depends on the order: in r²SCAN+U and on the same k-points, another state, with opposed spins and no net moment, has a gap that is 0.12 eV wider."], "on_the_method": {"known_error": "We have no test on magnets or on bands as narrow as its electrons' and holes', whose masses depend strongly on the functional and the U, and whose real carriers often hop as small polarons."}}, "run_times": {"this_property": ["r²SCAN+U single point with band energies, 6 runs (22 atoms, 128 k-points, spin-polarised): from 30 s (bands at 12 k-points) to 4.5 min (bands at 320 k-points) on 16 vCPUs, summing to 13 min.", "BoltzTraP2, band interpolation and Boltzmann transport (22 atoms, 16 bands, 234 irreducible k-points): 8 s on 4 vCPUs (AMD EPYC).", "Together these used 3.5 vCPU-hours."]}}